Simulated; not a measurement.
{"material": "amorphous SiO₂/largely crystalline HfO₂ with an oxide layer of 50% La and 50% Mg", "family": "dipole layers between amorphous silica and largely crystalline hafnia", "design": {"dopant": "La", "codopant": "Mg", "share": 50}, "added_cations_1e14_per_cm2": {"La": 3.63, "Mg": 3.63}, "method": "Learned potentials made this structure. NEP89 quenched the two films, and PET-MAD relaxed them, and then, with every mass set to 25 u, melted the middle of the stack at 5000 K, held it at 3200 K for 4.5 ps, cooled it to 1400 K in 9 ps and then to 100 K, and relaxed it. r²SCAN at 500 eV (PAW, Γ point, dipole correction) then relaxed it for up to 12 steps, towards 0.12 eV/Å. Atoms tagged 0 stayed where the potentials put them, and those tagged 2 moved as one body. The undoped stacks' and crystalline oxides' values were calculated beforehand in the DFT code, with the same PAW files. A threshold shift is the vacuum step of a blank, which is the same stack with a layer of HfO₂, less this stack's.", "check_against_measurements": "This method missed its check: for six elements, differences between mean shifts were 0.32 V off, where 0.25 was allowed and predicting no change gives 0.44. That supports a large change's direction, and not its size. The other quantities are unchecked.", "limits": "There is no silicon channel, gate metal or fixed charge, and the layer was put at the interface by hand. The potentials have no explicit long-range electrostatics. PET-MAD's energies favour large dipoles more than r²SCAN's do, so it probably exaggerates differences between layers. The slab's free faces can set its gap. The melt's height is fixed by an assumed volume for each oxide, which the added thickness mostly repeats.", "note": "This is one small glass. Its step scatters from glass to glass by 0.6 to 1.2 V, depending on the layer, so only the mean of many is a prediction. A state's shares are as the DFT code divides it among the atoms, and another division would give other shares.", "zero_of_the_shifts": "The blank only adds HfO₂ to HfO₂, which should shift nothing, yet its vacuum step lies 0.26 ± 0.05 V from that of the stack with no layer, for an unknown cause. So the zero of these shifts is unsure by about that much, and those from the blank were mostly more negative than the measured ones.", "threshold_shift_of_all_cells_V": {"mean": -0.512, "standard_error": 0.077, "cells": 128, "mean_from_the_stack_with_no_layer": -0.247}, "r2SCAN": {"vacuum_step_hafnia_less_silica_eV": -1.694, "slab_gap_eV": 4.022, "highest_filled_state_shares": {"O": 0.94, "Si": 0.0, "Hf": 0.02, "Mg": 0.02, "La": 0.02}, "lowest_empty_state_shares": {"O": 0.41, "Si": 0.0, "Hf": 0.58, "Mg": 0.0, "La": 0.01}, "threshold_shift_V": -0.309, "largest_force_left_eV_per_angstrom": 0.067, "dopants": {"La": {"effective_coordination_number": 6.02, "oxygen_bond_angstrom": 2.45, "share_of_its_oxygens_on_Si": 0.48, "share_of_its_oxygens_on_Hf": 0.65}, "Mg": {"effective_coordination_number": 4.11, "oxygen_bond_angstrom": 1.994, "share_of_its_oxygens_on_Si": 0.67, "share_of_its_oxygens_on_Hf": 0.4}}, "Si_O_Si_bridges": 40, "oxygens_on_one_Si": 16, "O_O_bonds": 0}, "structure_from_the_learned_potentials": {"cell_angstrom": [10.5, 10.5, 29.0], "elements": "O O Si O Si Si Si O O O O Si O O O O O O O Si O Si O Si O Si Si O O Si O Si O O O O O Si O O Si O Si Si O O Si O O O O Si Si O O O Si O Si O O O O O O O O Si O Si Si O Hf O O Hf O Hf O O Hf O Hf O O O O O Hf Hf O O Hf O O O O Hf O O Hf O O O O O O O Hf Hf O O O O Hf O Hf O Hf Hf O O Hf Hf Hf O O Hf O O Hf O Hf O O O O Hf O Hf O O O O O Mg La O La Mg O La Mg O O O La Mg O O O O", "tags": "011100011011011010010101011011011011110001000101111110110001100010011101221111111222212112211211212112111122122121222221122211212222211122112121111111111111111111", "positions_angstrom": [[1.367, 3.552, 9.063], [0.567, 4.362, 11.716], [6.766, 5.029, 9.625], [4.607, 2.808, 14.356], [2.68, 0.043, 7.268], [1.785, 3.06, 7.567], [7.221, 2.867, 5.952], [4.544, 0.062, 12.092], [5.183, 8.02, 12.71], [1.906, 1.447, 7.5], [7.076, 6.642, 13.149], [4.05, 9.019, 12.095], [5.672, 4.278, 8.655], [9.169, 8.38, 13.787], [4.27, 5.71, 12.78], [3.459, 10.0, 8.614], [7.157, 2.788, 14.982], [0.466, 3.497, 6.642], [2.461, 7.602, 8.594], [5.945, 3.685, 14.4], [6.526, 1.433, 5.551], [8.521, 6.842, 13.825], [8.234, 2.994, 7.304], [8.028, 9.744, 10.468], [9.153, 5.465, 6.574], [5.661, 6.416, 12.313], [9.867, 9.701, 14.482], [6.089, 9.77, 6.785], [9.926, 0.659, 13.508], [6.125, 0.247, 12.557], [8.081, 5.749, 8.893], [0.124, 8.568, 10.792], [0.664, 1.867, 11.242], [5.876, 3.805, 6.165], [0.503, 9.781, 11.833], [0.89, 7.278, 11.272], [6.082, 6.059, 10.747], [1.44, 3.278, 10.764], [10.291, 7.312, 7.887], [7.688, 7.738, 7.362], [4.943, 3.433, 7.476], [1.908, 1.634, 15.249], [8.811, 6.591, 7.695], [9.366, 3.856, 6.422], [3.839, 0.305, 6.12], [3.678, 8.344, 10.714], [5.399, 0.698, 6.517], [2.868, 3.312, 11.437], [8.82, 3.211, 12.405], [9.652, 2.176, 16.722], [2.828, 8.935, 13.107], [9.928, 4.298, 12.893], [7.282, 3.166, 11.934], [5.242, 8.067, 8.575], [7.307, 3.749, 10.457], [10.215, 3.836, 14.406], [3.756, 8.474, 9.146], [8.5, 3.417, 5.032], [6.584, 8.789, 7.952], [6.39, 4.155, 12.884], [9.576, 5.901, 13.002], [1.533, 9.385, 6.972], [3.312, 3.668, 7.265], [7.314, 9.8, 9.001], [9.001, 10.129, 15.764], [0.505, 9.265, 9.364], [5.182, 1.82, 7.707], [10.23, 0.7, 11.805], [6.897, 9.69, 11.603], [2.377, 1.658, 16.816], [1.046, 8.33, 8.15], [8.924, 0.569, 10.852], [8.491, 9.596, 22.433], [4.993, 0.532, 23.96], [6.115, 7.838, 16.141], [2.328, 8.729, 16.468], [3.936, 1.528, 17.393], [5.064, 6.238, 16.7], [1.731, 9.449, 20.262], [4.736, 9.464, 20.302], [9.035, 0.674, 17.778], [10.239, 5.464, 22.152], [1.487, 4.345, 22.437], [3.241, 0.208, 22.149], [3.24, 5.456, 22.142], [1.205, 6.917, 19.729], [10.241, 0.213, 22.141], [7.192, 10.326, 17.657], [1.756, 5.196, 16.553], [6.741, 6.932, 23.534], [1.489, 0.53, 23.962], [3.417, 5.31, 17.765], [3.456, 0.245, 19.134], [1.487, 2.972, 23.911], [2.561, 1.795, 19.749], [6.831, 2.912, 17.706], [4.986, 2.974, 23.915], [10.257, 5.301, 19.633], [3.239, 2.93, 21.955], [9.074, 6.952, 19.435], [6.746, 10.07, 19.692], [8.488, 5.784, 23.968], [5.792, 4.966, 15.4], [1.528, 4.39, 20.25], [8.524, 6.364, 15.363], [1.879, 0.244, 17.516], [10.24, 8.187, 21.954], [6.74, 8.185, 21.95], [6.713, 2.802, 19.639], [10.241, 6.934, 23.539], [4.99, 5.782, 23.956], [4.812, 6.603, 20.056], [10.241, 2.937, 21.954], [8.292, 4.507, 20.177], [3.241, 6.929, 23.53], [3.24, 8.182, 21.946], [10.242, 1.68, 23.535], [6.742, 0.213, 22.143], [6.741, 1.678, 23.539], [3.105, 3.604, 19.346], [3.726, 9.915, 15.515], [8.492, 0.531, 23.961], [1.49, 9.596, 22.432], [3.241, 1.679, 23.539], [10.363, 8.55, 19.854], [5.004, 3.929, 20.123], [8.49, 8.226, 23.907], [3.161, 7.664, 19.963], [4.99, 8.224, 23.904], [8.492, 2.972, 23.909], [4.99, 4.341, 22.436], [6.741, 5.46, 22.145], [8.491, 4.348, 22.439], [3.608, 7.276, 15.662], [3.336, 8.649, 18.232], [6.708, 5.799, 17.98], [1.493, 8.224, 23.905], [4.992, 9.595, 22.433], [6.752, 8.195, 19.002], [6.773, 6.442, 19.861], [1.492, 5.783, 23.963], [8.581, 9.472, 20.409], [6.735, 2.934, 21.958], [2.015, 3.149, 17.425], [6.635, 1.714, 12.143], [10.485, 2.045, 14.972], [8.182, 7.992, 17.055], [8.16, 1.338, 19.517], [5.823, 1.116, 16.083], [2.467, 0.059, 14.164], [8.981, 8.443, 10.68], [1.871, 6.751, 13.224], [5.037, 8.635, 14.739], [1.124, 7.086, 16.479], [5.44, 1.186, 19.497], [0.924, 9.416, 14.887], [8.357, 4.192, 16.495], [3.421, 3.91, 13.203], [10.44, 4.921, 17.741], [2.247, 4.893, 14.669], [6.181, 10.325, 14.103], [10.02, 9.467, 18.139]]}, "structure_after_r2SCAN": {"cell_angstrom": [10.5, 10.5, 29.0], "elements": "O O Si O Si Si Si O O O O Si O O O O O O O Si O Si O Si O Si Si O O Si O Si O O O O O Si O O Si O Si Si O O Si O O O O Si Si O O O Si O Si O O O O O O O O Si O Si Si O Hf O O Hf O Hf O O Hf O Hf O O O O O Hf Hf O O Hf O O O O Hf O O Hf O O O O O O O Hf Hf O O O O Hf O Hf O Hf Hf O O Hf Hf Hf O O Hf O O Hf O Hf O O O O Hf O Hf O O O O O Mg La O La Mg O La Mg O O O La Mg O O O O", "tags": "011100011011011010010101011011011011110001000101111110110001100010011101221111111222212112211211212112111122122121222221122211212222211122112121111111111111111111", "positions_angstrom": [[1.367, 3.552, 9.063], [0.685, 4.382, 11.696], [6.776, 5.03, 9.6], [4.684, 2.822, 14.247], [2.68, 0.043, 7.268], [1.785, 3.06, 7.567], [7.221, 2.867, 5.952], [4.635, 0.106, 11.943], [5.2, 8.055, 12.642], [1.906, 1.447, 7.5], [7.111, 6.713, 13.059], [4.097, 9.084, 12.028], [5.672, 4.278, 8.655], [9.204, 8.441, 13.692], [4.332, 5.72, 12.697], [3.459, 10.0, 8.614], [7.235, 2.825, 14.842], [0.466, 3.497, 6.642], [2.461, 7.602, 8.594], [6.01, 3.714, 14.28], [6.526, 1.433, 5.551], [8.574, 6.897, 13.693], [8.234, 2.994, 7.304], [8.081, 9.74, 10.432], [9.153, 5.465, 6.574], [5.703, 6.463, 12.241], [9.902, 9.777, 14.355], [6.089, 9.77, 6.785], [9.911, 0.73, 13.402], [6.193, 0.286, 12.473], [8.081, 5.749, 8.893], [0.15, 8.566, 10.795], [0.716, 1.88, 11.193], [5.876, 3.805, 6.165], [0.513, 9.804, 11.808], [0.942, 7.298, 11.266], [6.104, 6.088, 10.684], [1.506, 3.277, 10.734], [10.291, 7.312, 7.887], [7.688, 7.738, 7.362], [4.943, 3.433, 7.476], [1.949, 1.74, 15.083], [8.811, 6.591, 7.695], [9.366, 3.856, 6.422], [3.839, 0.305, 6.12], [3.672, 8.337, 10.704], [5.399, 0.698, 6.517], [2.955, 3.258, 11.358], [8.912, 3.258, 12.32], [9.725, 2.222, 16.607], [2.881, 9.05, 13.04], [9.994, 4.371, 12.812], [7.371, 3.191, 11.865], [5.242, 8.067, 8.575], [7.359, 3.748, 10.383], [10.262, 3.953, 14.346], [3.756, 8.474, 9.146], [8.5, 3.417, 5.032], [6.584, 8.789, 7.952], [6.464, 4.196, 12.779], [9.585, 5.951, 12.835], [1.533, 9.385, 6.972], [3.312, 3.668, 7.265], [7.314, 9.8, 9.001], [9.041, 10.206, 15.641], [0.505, 9.265, 9.364], [5.182, 1.82, 7.707], [10.256, 0.728, 11.723], [6.996, 9.693, 11.603], [2.421, 1.729, 16.647], [1.046, 8.33, 8.15], [8.982, 0.578, 10.736], [8.579, 9.585, 22.207], [5.081, 0.52, 23.734], [6.163, 7.903, 16.019], [2.373, 8.798, 16.274], [3.974, 1.634, 17.232], [5.119, 6.298, 16.528], [1.819, 9.46, 20.05], [4.796, 9.45, 20.082], [9.164, 0.689, 17.63], [10.327, 5.453, 21.925], [1.575, 4.334, 22.211], [3.329, 0.197, 21.922], [3.328, 5.444, 21.916], [1.289, 6.923, 19.507], [10.329, 0.202, 21.914], [7.308, 10.339, 17.507], [1.795, 5.216, 16.387], [6.829, 6.92, 23.307], [1.577, 0.519, 23.735], [3.455, 5.392, 17.59], [3.507, 0.266, 18.946], [1.575, 2.961, 23.685], [2.617, 1.816, 19.561], [6.88, 2.927, 17.529], [5.074, 2.962, 23.689], [10.345, 5.32, 19.436], [3.327, 2.918, 21.729], [9.16, 6.967, 19.214], [6.823, 10.066, 19.492], [8.576, 5.773, 23.741], [5.842, 5.008, 15.254], [1.607, 4.396, 20.034], [8.59, 6.395, 15.22], [1.925, 0.313, 17.338], [10.328, 8.176, 21.728], [6.828, 8.174, 21.724], [6.777, 2.791, 19.45], [10.329, 6.923, 23.313], [5.078, 5.771, 23.73], [4.89, 6.603, 19.831], [10.329, 2.926, 21.727], [8.378, 4.518, 19.96], [3.329, 6.918, 23.304], [3.328, 8.17, 21.72], [10.33, 1.669, 23.309], [6.83, 0.201, 21.917], [6.829, 1.667, 23.312], [3.181, 3.613, 19.138], [3.771, 10.015, 15.4], [8.58, 0.519, 23.735], [1.578, 9.584, 22.206], [3.329, 1.667, 23.313], [10.448, 8.55, 19.637], [5.089, 3.945, 19.93], [8.578, 8.214, 23.68], [3.25, 7.669, 19.729], [5.078, 8.212, 23.678], [8.58, 2.961, 23.682], [5.078, 4.329, 22.21], [6.829, 5.449, 21.919], [8.579, 4.336, 22.212], [3.694, 7.357, 15.446], [3.383, 8.686, 18.018], [6.784, 5.816, 17.771], [1.581, 8.213, 23.679], [5.08, 9.583, 22.206], [6.828, 8.192, 18.832], [6.85, 6.427, 19.654], [1.58, 5.772, 23.736], [8.678, 9.484, 20.178], [6.823, 2.922, 21.732], [2.048, 3.205, 17.278], [6.736, 1.736, 12.064], [10.517, 2.127, 14.84], [8.248, 8.033, 16.89], [8.236, 1.356, 19.352], [5.903, 1.173, 15.987], [2.529, 0.179, 14.035], [9.013, 8.428, 10.657], [2.051, 6.783, 13.176], [5.082, 8.715, 14.644], [1.218, 7.11, 16.145], [5.505, 1.183, 19.284], [0.961, 9.544, 14.766], [8.408, 4.246, 16.356], [3.478, 3.896, 13.109], [10.496, 4.979, 17.543], [2.351, 4.877, 14.543], [6.208, 10.377, 14.019], [10.155, 9.458, 17.922]]}, "run_times": ["melt and quench of 2 cells with the learned potential PET-MAD, 64 runs (162 atoms): 2,331 to 4,431 s each on 4 vCPUs (AMD EPYC, Intel Xeon).", "r²SCAN relaxation, 128 runs (162 atoms): 132 to 919 s each on 16 vCPUs (AMD EPYC, Intel Xeon).", "HSE06 single point, 4 runs (162 atoms): 407 to 680 s each on 16 vCPUs (AMD EPYC, Intel Xeon)."]}